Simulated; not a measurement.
{"formula": "RbHgCdBr5", "space_group": "C2/c", "property": "relaxed structure and formation energy", "method": {"name": "r²SCAN+rVV10", "program": "dft"}, "notes": ["A learned potential took the relaxation's first steps, and DFT finished it. No distortion of lower symmetry was looked for, except any that an order of spins or orbitals brings, so the crystal may be unstable against one.", "The values with spin–orbit coupling rest on a further run, with no atom moved. All the others leave it out.", "The hull is built from a list of measured and predicted phases of these elements, in the same method. Most of those were relaxed by a learned potential and then loosely by DFT, which in a few left the potential's cell as it was.", "A label such as Br1 counts that element's sites, in the structure's order.", "The formation energy is relative to bcc Rb, solid Hg, hcp Cd and solid Br₂.", "Our list of phases has no other structure of this formula, so none was compared.", "The gap of a halide in r²SCAN+rVV10 is typically 25 to 35% too narrow, by our tests."], "structure": {"cell": {"a": 9.235, "b": 12.487, "c": 9.954, "beta": 110.56}, "sites": [["Rb", "4e", 0, 0.3525, 0.25], ["Hg", "4e", 0, 0.6815, 0.25], ["Cd", "4a", 0, 0, 0], ["Br", "4e", 0, 0.0787, 0.25], ["Br", "8f", 0.1213, 0.2022, 0.5966], ["Br", "8f", 0.1911, 0.4326, 0.9641]], "relaxed_in": "r²SCAN+rVV10", "before_relaxation": {"source": "a calculated one from the Alexandria database", "space_group": "C2/c", "cell": {"a": 9.534, "b": 12.973, "c": 10.237, "beta": 112.22}, "sites": [["Rb", "4e", 0, 0.3437, 0.25], ["Hg", "4e", 0, 0.684, 0.25], ["Cd", "4a", 0, 0, 0], ["Br", "4e", 0, 0.074, 0.25], ["Br", "8f", 0.1114, 0.2021, 0.5938], ["Br", "8f", 0.1908, 0.44, 0.9503]]}}, "values": {"formation_energy_eV_per_atom": -1.072, "energy_above_hull_meV_per_atom": 46, "cohesive_energy_eV_per_atom": 2.36, "band_gap_eV": 2.32, "gap_is_direct": false, "least_direct_gap_eV": 2.4, "density_g_per_cm3": 4.93, "volume_Å3_per_atom": 33.59, "magnetic_order": "none", "formation_energy_with_spin_orbit_eV_per_atom": -1.069, "band_gap_with_spin_orbit_eV": 2.29, "least_direct_gap_with_spin_orbit_eV": 2.33, "dimensions_of_bonding": 3, "is_polar": false, "nearest_neighbours_Å": {"Hg–Br": 2.63, "Cd–Br": 2.68, "Rb–Br": 3.36}, "neighbours": {"Rb": "9 Br at 3.36 to 3.97 Å", "Hg": "4 Br (2 at 2.63 and 2 at 2.65 Å) [HgBr₄ tetrahedron, angles 97 to 118°]", "Cd": "6 Br (2 at 2.68, 2 at 2.79 and 2 at 2.87 Å) [CdBr₆ octahedron, angles 82 to 98°]", "Br1": "2 Cd at 2.68 Å (137° apart) and 1 Rb at 3.42 Å", "Br2": "1 Hg at 2.63 Å, 1 Cd at 2.79 Å (Hg–Br–Cd 120°) and 2 Rb at 3.36 and 3.74 Å", "Br3": "1 Hg at 2.65 Å, 1 Cd at 2.87 Å (Hg–Br–Cd 127°) and 2 Rb at 3.49 and 3.97 Å"}, "lowest_mixture_of_other_formulas": [{"formula": "RbCdBr3", "space_group": "Pnma", "share_of_atoms": 0.625, "formation_energy_eV_per_atom": -1.463, "structure_is_from": "the Materials Project"}, {"formula": "HgBr2", "space_group": "Cmc2_1", "share_of_atoms": 0.375, "formation_energy_eV_per_atom": -0.542, "structure_is_from": "the Materials Project"}], "energy_above_that_mixture_meV_per_atom": 46}, "notes_on_the_results": {"notes": ["Through its 4 Br, Hg shares corners with 4 Cd. Through its 6 Br, Cd shares corners with 4 Hg and 2 Cd (Cd–Br–Cd 137°). That count leaves out Rb.", "No moments survive from a start with parallel spins.", "The band gap is indirect, from the zone-boundary point k = (0, 1, 0) to Γ. The least direct gap lies at Γ. Here k is in the reciprocal axes of the conventional cell."], "on_the_method": {"known_error": "On compounds with a large volume per atom in our tests, it missed measured formation enthalpies by 0.06 eV per atom and volumes by 1.7% on average. Its competing phases and elements may have used any of our builds. Put on one zero, their energies agreed within 0.13 meV per atom in nine of ten, but about one magnetic run in fifty ended in another state."}}, "run_times": {"relaxation_and_ground_state": ["The learned potential PET-MAD, first guess at the structure, which DFT may not use (16 atoms): 11 s on 4 vCPUs (AMD EPYC).", "r²SCAN+rVV10 single point, 2 runs (16 atoms): 9 s (3×3×3 k-mesh, spin-polarised) and 15 s (84 k-points) on 16 vCPUs (Intel Xeon).", "r²SCAN+rVV10 single point (16 atoms, 16 k-points): 19 s on 4 vCPUs (Intel Xeon).", "r²SCAN+rVV10 relaxation (16 atoms, 3×3×3 k-mesh, 5 steps): 10 s on 16 vCPUs (Intel Xeon).", "r²SCAN+rVV10 single point with band energies, 2 runs (16 atoms, 3×3×3 k-mesh): 6 s (bands at 10 k-points) and 15 s (bands at 52 k-points) on 16 vCPUs (Intel Xeon).", "r²SCAN+rVV10+SOC single point with band energies (16 atoms, 16 k-points, bands at 11 k-points): 31 s on 16 vCPUs (Intel Xeon).", "Together these used 25 vCPU-minutes."]}}